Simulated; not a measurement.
{"formula": "Hf2TaGa2", "space_group": "P4/mbm", "property": "relaxed structure and formation energy", "method": {"name": "r²SCAN", "program": "dft", "known_error": "On alloys and other crystals with few anions or none in our tests, it missed measured formation enthalpies by 0.05 eV per atom and volumes by 1.5% on average. Its competing phases and elements may have used any of our builds. Put on one zero, their energies agreed within 0.13 meV per atom in nine of ten, but about one magnetic run in fifty ended in another state."}, "notes": ["A learned potential took the relaxation's first steps, and DFT finished it. No distortion of lower symmetry was looked for, except any that an order of spins or orbitals brings, so the crystal may be unstable against one.", "The values with spin–orbit coupling rest on a further run, with no atom moved and the spins started along c. All the others leave it out.", "The hull is built from a list of measured and predicted phases of these elements, in the same method. Most of those were relaxed by a learned potential and then loosely by DFT, which in a few left the potential's cell as it was.", "In our tests the cohesive energies of 22 transition metals missed by 0.4 eV per atom on average, and a compound carries its elements' errors in proportion.", "The states at the Fermi level are averaged over about 0.1 eV.", "The formation energy is relative to hcp Hf, bcc Ta and α-Ga.", "Our list of phases has no other structure of this formula, so none was compared.", "The magnetic orders were compared without spin–orbit coupling, which is strong on Ta, and can change which is lowest."], "caution": "Some of these results are doubtful; see the notes after them.", "values": {"formation_energy_eV_per_atom": -0.47, "energy_above_hull_meV_per_atom": 56, "cohesive_energy_eV_per_atom": 5.74, "band_gap_eV": 0.0, "states_at_fermi_level_per_eV_per_atom": 0.64, "unenhanced_sommerfeld_coefficient_mJ_per_K2_per_mol_of_atoms": 1.51, "density_g_per_cm3": 12.38, "volume_Å3_per_atom": 18.17, "magnetic_order": "antiferromagnetic", "kind_of_order_is_decided_in_this_method": false, "net_moment_μB_per_formula_unit": 0.0, "formation_energy_with_spin_orbit_eV_per_atom": -0.472, "band_gap_with_spin_orbit_eV": 0.0, "states_at_fermi_level_with_spin_orbit_per_eV_per_atom": 0.65, "dimensions_of_bonding": 3, "is_polar": false, "nearest_neighbours_Å": {"Ga–Ga": 2.5, "Hf–Ga": 2.69, "Ta–Ga": 2.79}, "neighbours": {"Hf": "6 Ga (2 at 2.69 and 4 at 2.83 Å), 4 Ta at 3.17 Å and 7 Hf (1 at 3.54, 2 at 3.65 and 4 at 3.67 Å)", "Ta": "4 Ga at 2.79 Å, 8 Hf at 3.17 Å and 2 Ta at 3.65 Å", "Ga": "1 Ga at 2.50 Å, 6 Hf (2 at 2.69 and 4 at 2.83 Å) and 2 Ta at 2.79 Å"}, "lowest_mixture_of_other_formulas": [{"formula": "Hf3Ta2Ga3", "space_group": "P6_3/mcm", "share_of_atoms": 0.8, "formation_energy_eV_per_atom": -0.506, "structure_is_by_analogy": true}, {"formula": "HfGa", "space_group": "I4_1/amd", "share_of_atoms": 0.2, "formation_energy_eV_per_atom": -0.604, "structure_is_by_analogy": true}], "energy_above_that_mixture_meV_per_atom": 56}, "structure": {"cell": {"a": 7.058, "c": 3.648}, "sites": [["Hf", "4g", 0.1774, 0.6774, 0], ["Ta", "2b", 0, 0, 0.5], ["Ga", "4h", 0.3748, 0.8748, 0.5]], "relaxed_in": "r²SCAN", "before_relaxation": {"source": "a calculated one from the Alexandria database", "space_group": "P4/mbm", "cell": {"a": 7.093, "c": 3.665}, "sites": [["Hf", "4g", 0.1776, 0.6776, 0], ["Ta", "2b", 0, 0, 0.5], ["Ga", "4h", 0.3746, 0.8746, 0.5]]}}, "notes_on_the_results": {"notes": ["The HfGa in the mixture lies 29 meV per atom below a measured form, which is in space group Pbcm (COD 1522450).", "The magnetic order is undecided, since the lowest states are too close to rank with confidence. Only some starts reach its moments, and DFT often gives such a metal moments that the real one lacks, so this one's may not be real."]}, "run_times": {"relaxation_and_ground_state": ["The learned potential PET-MAD, first guess at the structure, which DFT may not use (10 atoms): 8 s on 4 vCPUs (AMD EPYC).", "r²SCAN single point, 9 runs (10 atoms): from 9 s (450 k-points) to 26 s (72 k-points, spin-polarised) on 4 vCPUs, summing to 2.4 min.", "r²SCAN single point, 7 runs (20 atoms, spin-polarised): from 14 s to 96 s (both of those: 96 k-points, light settings) on 16 vCPUs (Intel Xeon), summing to 5.5 min.", "r²SCAN relaxation, 5 runs: from 16 s (10 atoms, 500 k-points, 4 steps) to 2.1 min (20 atoms, 250 k-points, spin-polarised, 4 steps) on 16 vCPUs (Intel Xeon), summing to 3.2 min.", "r²SCAN single point with band energies (20 atoms, 250 k-points, bands at 88 k-points, spin-polarised): 3.1 min on 16 vCPUs (Intel Xeon).", "r²SCAN single point with density of states (20 atoms, 54 k-points, 432-point k-mesh for the density of states, spin-polarised): 39 s on 16 vCPUs (Intel Xeon).", "r²SCAN+SOC single point with density of states (20 atoms, 54 k-points, 432-point k-mesh for the density of states): 3.8 min on 16 vCPUs (Intel Xeon).", "Together these used 4.5 vCPU-hours."]}}